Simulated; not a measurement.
{"formula": "TiPdZnIn", "space_group": "F-43m", "property": "plasma frequency and Fermi velocity", "method": {"name": "r²SCAN", "program": "The DFT code and BoltzTraP2 26.3.1", "known_error": "In our tests on 28 metals, its plasma frequencies missed the measured ones by 13% in the median and were mostly too high, most of all in the magnets Fe and FeSn, at 1.7 and 2.6 times the measured."}, "notes": ["BoltzTraP2 interpolated the bands from 120 irreducible k-points. The sums over the Fermi surface are at 300 K, without spin–orbit coupling. The plasma frequency is Drude's, unscreened. All electrons are taken to have one mean free path λ, which isn't calculated. Correlations that make electrons heavier are left out."], "values": {"plasma_frequency_eV": 4.18, "rms_fermi_velocity_1e5_m_per_s": 4.81, "resistivity_times_mean_free_path_1e-16_ohm_m2": 13.8}, "structure": {"cell": {"a": 6.399}, "sites": [["Ti", "4a", 0, 0, 0], ["Pd", "4c", 0.25, 0.25, 0.25], ["Zn", "4d", 0.75, 0.75, 0.75], ["In", "4b", 0.5, 0.5, 0.5]], "relaxed_in": "r²SCAN", "starting_structure": "a calculated one from the Alexandria database"}, "ground_state": {"method": "r²SCAN", "program": "dft", "energy_above_hull_meV_per_atom": 82, "magnetic_order": "none"}, "notes_on_the_results": {"notes": ["On their own k-mesh, these sums have 0.47 states per eV and atom at the Fermi level."]}, "run_times": {"this_property": ["r²SCAN single point with band energies, 3 runs (4 atoms, 9×9×9 k-mesh): from 6 s (bands at 47 k-points) to 17 s (bands at 320 k-points) on 4 vCPUs (AMD EPYC), summing to 32 s.", "BoltzTraP2, band interpolation and Boltzmann transport, 2 runs (4 atoms, 2 bands): 4 s (47 irreducible k-points) and 4 s (120 irreducible k-points) on 4 vCPUs (AMD EPYC).", "Together these used 2.7 vCPU-minutes."]}}